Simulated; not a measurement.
{"material": "amorphous SiO₂/largely crystalline HfO₂ with an oxide layer of 75% Mg and 25% Ca", "family": "dipole layers between amorphous silica and largely crystalline hafnia", "design": {"dopant": "Mg", "codopant": "Ca", "share": 25}, "added_cations_1e14_per_cm2": {"Ca": 1.81, "Mg": 5.44}, "method": "Learned potentials made this structure. NEP89 quenched the two films, and PET-MAD relaxed them, and then, with every mass set to 25 u, melted the middle of the stack at 5000 K, held it at 3200 K for 4.5 ps, cooled it to 1400 K in 9 ps and then to 100 K, and relaxed it. r²SCAN at 500 eV (PAW, Γ point, dipole correction) then relaxed it for up to 12 steps, towards 0.12 eV/Å. Atoms tagged 0 stayed where the potentials put them, and those tagged 2 moved as one body. The undoped stacks' and crystalline oxides' values were calculated beforehand in the DFT code, with the same PAW files. A threshold shift is the vacuum step of a blank, which is the same stack with a layer of HfO₂, less this stack's.", "check_against_measurements": "This method missed its check: for six elements, differences between mean shifts were 0.32 V off, where 0.25 was allowed and predicting no change gives 0.44. That supports a large change's direction, and not its size. The other quantities are unchecked. No measured shift was compared for Ca.", "limits": "There is no silicon channel, gate metal or fixed charge, and the layer was put at the interface by hand. The potentials have no explicit long-range electrostatics. PET-MAD's energies favour large dipoles more than r²SCAN's do, so it probably exaggerates differences between layers. The slab's free faces can set its gap. The melt's height is fixed by an assumed volume for each oxide, which the added thickness mostly repeats.", "note": "This is one small glass. Its step scatters from glass to glass by 0.6 to 1.2 V, depending on the layer, so only the mean of many is a prediction. A state's shares are as the DFT code divides it among the atoms, and another division would give other shares.", "zero_of_the_shifts": "The blank only adds HfO₂ to HfO₂, which should shift nothing, yet its vacuum step lies 0.26 ± 0.05 V from that of the stack with no layer, for an unknown cause. So the zero of these shifts is unsure by about that much, and those from the blank were mostly more negative than the measured ones.", "threshold_shift_of_all_cells_V": {"mean": -0.391, "standard_error": 0.074, "cells": 128, "mean_from_the_stack_with_no_layer": -0.126}, "r2SCAN": {"vacuum_step_hafnia_less_silica_eV": -0.618, "slab_gap_eV": 4.364, "highest_filled_state_shares": {"O": 0.93, "Si": 0.01, "Hf": 0.05, "Ca": 0.0, "Mg": 0.01}, "lowest_empty_state_shares": {"O": 0.49, "Si": 0.02, "Hf": 0.46, "Ca": 0.01, "Mg": 0.02}, "threshold_shift_V": -0.797, "largest_force_left_eV_per_angstrom": 0.092, "dopants": {"Ca": {"effective_coordination_number": 4.84, "oxygen_bond_angstrom": 2.325, "share_of_its_oxygens_on_Si": 0.4, "share_of_its_oxygens_on_Hf": 0.6}, "Mg": {"effective_coordination_number": 4.53, "oxygen_bond_angstrom": 2.026, "share_of_its_oxygens_on_Si": 0.38, "share_of_its_oxygens_on_Hf": 0.67}}, "Si_O_Si_bridges": 43, "oxygens_on_one_Si": 10, "O_O_bonds": 0}, "structure_from_the_learned_potentials": {"cell_angstrom": [10.5, 10.5, 28.0], "elements": "O O O O O Si Si O Si Si Si O Si Si O O O Si O Si Si O O Si Si Si O O O O O Si O O O O O O O O Si O O O Si O O O O O O O O Si O O O Si Si O Si Si Si O Si O Si O O O O O Hf O O O Hf O Hf O O O O O O O Hf O O O Hf Hf O O O O Hf O O O O O O Hf Hf O Hf O Hf O O Hf O O Hf Hf O O Hf O Hf O Hf O Hf O Hf O O Hf O Hf O O Hf O O O O O O O Hf Hf Ca Ca O O Mg O Mg O Mg Mg O O O Mg Mg O", "tags": "1010110000001111001011010011000100110011101000010101110010110100101101102112222212121122122122212121111111122221112221122112111222121212212112111111111111111111", "positions_angstrom": [[9.718, 7.436, 10.714], [6.463, 9.793, 5.291], [8.195, 5.928, 12.364], [7.145, 3.904, 5.672], [6.588, 6.057, 14.45], [9.248, 0.845, 8.996], [5.062, 9.721, 6.129], [4.737, 3.018, 6.215], [2.286, 0.317, 6.209], [1.471, 7.931, 7.478], [6.609, 5.971, 8.564], [3.157, 4.156, 7.945], [3.09, 6.62, 10.977], [9.496, 5.946, 11.376], [1.063, 8.363, 9.04], [3.265, 5.688, 12.219], [5.326, 6.929, 8.19], [5.747, 4.28, 6.407], [9.371, 0.795, 16.993], [3.699, 2.698, 7.405], [0.153, 8.708, 10.333], [5.049, 2.989, 11.27], [3.79, 0.089, 5.573], [1.466, 2.254, 14.06], [8.681, 3.822, 6.24], [6.807, 9.943, 8.558], [9.725, 10.094, 9.951], [4.371, 7.524, 10.568], [4.597, 8.189, 6.02], [6.177, 4.528, 7.958], [0.676, 4.201, 8.584], [4.069, 2.248, 10.264], [8.748, 3.639, 7.86], [8.982, 10.395, 5.352], [0.184, 5.414, 12.298], [6.721, 6.332, 10.13], [1.889, 9.407, 6.92], [8.011, 6.479, 7.844], [9.683, 2.205, 9.819], [7.62, 0.787, 8.994], [2.185, 4.317, 9.207], [4.516, 2.015, 8.624], [2.942, 9.643, 13.028], [9.978, 0.842, 7.568], [9.97, 1.032, 5.952], [5.452, 10.163, 7.668], [8.366, 7.775, 5.529], [2.609, 3.107, 10.205], [2.732, 6.909, 7.226], [0.504, 9.507, 11.83], [0.962, 0.732, 5.345], [1.975, 7.754, 11.371], [3.629, 0.826, 11.048], [1.697, 8.69, 12.668], [9.45, 2.54, 5.593], [2.49, 1.681, 7.082], [5.55, 3.22, 14.778], [7.912, 9.303, 5.87], [5.966, 7.694, 10.681], [6.499, 9.016, 9.865], [9.066, 6.73, 6.584], [7.304, 6.95, 13.261], [4.341, 6.862, 6.88], [4.889, 5.607, 5.975], [3.744, 0.544, 12.662], [9.337, 5.275, 5.902], [9.723, 3.74, 9.142], [6.329, 7.775, 12.263], [0.046, 7.358, 6.914], [2.409, 5.81, 9.754], [9.198, 4.81, 10.224], [7.828, 9.237, 7.504], [9.714, 9.388, 21.169], [8.391, 3.446, 14.268], [4.002, 2.442, 19.002], [0.327, 0.638, 20.889], [7.046, 7.637, 22.26], [5.894, 2.388, 22.699], [4.455, 2.386, 21.179], [3.086, 9.379, 22.642], [9.692, 9.468, 19.0], [0.642, 5.888, 22.705], [5.254, 0.595, 13.215], [5.895, 5.891, 22.699], [4.338, 0.86, 16.884], [9.415, 2.292, 19.117], [7.047, 4.138, 22.265], [3.085, 5.882, 22.653], [2.062, 6.237, 18.017], [0.328, 4.136, 20.892], [9.712, 2.388, 21.172], [0.449, 9.857, 17.361], [3.049, 0.636, 20.694], [5.575, 4.136, 20.883], [3.086, 2.378, 22.658], [9.464, 5.955, 18.994], [9.713, 5.888, 21.168], [1.265, 3.887, 17.915], [0.643, 2.385, 22.709], [9.301, 4.03, 17.069], [4.118, 4.086, 16.897], [10.312, 5.735, 15.366], [1.128, 7.739, 13.845], [4.992, 5.681, 15.877], [9.903, 7.744, 15.139], [6.673, 4.474, 16.902], [3.236, 0.545, 18.521], [5.576, 7.634, 20.874], [4.458, 5.884, 21.178], [3.052, 7.624, 20.693], [8.334, 2.392, 22.637], [8.578, 7.787, 18.375], [10.392, 7.79, 17.228], [4.341, 5.85, 19.108], [1.795, 7.633, 22.278], [1.793, 4.133, 22.285], [8.302, 4.138, 20.68], [4.402, 9.402, 19.068], [8.156, 4.88, 15.661], [8.302, 0.642, 20.68], [7.043, 0.638, 22.262], [8.211, 6.878, 16.581], [5.508, 2.522, 16.769], [8.334, 9.388, 22.63], [3.083, 4.297, 18.582], [10.465, 9.627, 15.388], [8.15, 0.717, 18.568], [3.05, 4.126, 20.701], [0.644, 9.386, 22.706], [4.459, 9.384, 21.171], [0.302, 1.933, 12.944], [1.795, 0.634, 22.28], [8.4, 0.754, 13.356], [0.33, 7.638, 20.884], [0.23, 5.554, 17.444], [5.895, 9.388, 22.692], [8.334, 5.892, 22.632], [4.726, 7.431, 16.847], [8.304, 7.636, 20.677], [6.824, 2.169, 18.296], [7.289, 9.34, 18.068], [5.573, 0.638, 20.877], [6.767, 1.752, 13.927], [3.479, 7.63, 18.448], [4.022, 3.854, 13.143], [5.677, 9.568, 16.527], [1.601, 3.85, 13.961], [6.753, 1.071, 15.738], [9.583, 0.88, 14.985], [1.371, 0.997, 18.114], [9.778, 0.63, 11.997], [2.924, 1.677, 13.55], [0.118, 2.397, 17.419], [10.114, 3.84, 13.321], [0.812, 1.815, 15.462], [2.314, 9.164, 17.686], [8.336, 7.972, 13.977], [1.834, 5.777, 13.666], [8.075, 3.788, 18.675], [3.524, 5.711, 14.751]]}, "structure_after_r2SCAN": {"cell_angstrom": [10.5, 10.5, 28.0], "elements": "O O O O O Si Si O Si Si Si O Si Si O O O Si O Si Si O O Si Si Si O O O O O Si O O O O O O O O Si O O O Si O O O O O O O O Si O O O Si Si O Si Si Si O Si O Si O O O O O Hf O O O Hf O Hf O O O O O O O Hf O O O Hf Hf O O O O Hf O O O O O O Hf Hf O Hf O Hf O O Hf O O Hf Hf O O Hf O Hf O Hf O Hf O Hf O O Hf O Hf O O Hf O O O O O O O Hf Hf Ca Ca O O Mg O Mg O Mg Mg O O O Mg Mg O", "tags": "1010110000001111001011010011000100110011101000010101110010110100101101102112222212121122122122212121111111122221112221122112111222121212212112111111111111111111", "positions_angstrom": [[9.788, 7.492, 10.678], [6.463, 9.793, 5.291], [8.334, 6.006, 12.31], [7.145, 3.904, 5.672], [6.819, 6.144, 14.368], [9.26, 0.841, 8.998], [5.062, 9.721, 6.129], [4.737, 3.018, 6.215], [2.286, 0.317, 6.209], [1.471, 7.931, 7.478], [6.609, 5.971, 8.564], [3.157, 4.156, 7.945], [3.127, 6.657, 10.918], [9.611, 5.987, 11.308], [1.109, 8.384, 9.011], [3.337, 5.764, 12.174], [5.326, 6.929, 8.19], [5.747, 4.28, 6.407], [9.722, 0.879, 16.776], [3.699, 2.698, 7.405], [0.265, 8.737, 10.337], [5.11, 3.072, 11.189], [3.79, 0.089, 5.573], [1.744, 2.296, 13.9], [8.681, 3.822, 6.24], [6.807, 9.943, 8.558], [9.818, 10.12, 9.932], [4.409, 7.566, 10.525], [4.597, 8.189, 6.02], [6.177, 4.528, 7.958], [0.676, 4.201, 8.584], [4.115, 2.29, 10.239], [8.748, 3.639, 7.86], [8.982, 10.395, 5.352], [0.354, 5.463, 12.149], [6.722, 6.322, 10.128], [1.889, 9.407, 6.92], [8.011, 6.479, 7.844], [9.696, 2.213, 9.815], [7.636, 0.778, 8.997], [2.189, 4.319, 9.208], [4.516, 2.015, 8.624], [3.158, 9.677, 12.916], [9.978, 0.842, 7.568], [9.97, 1.032, 5.952], [5.452, 10.163, 7.668], [8.366, 7.775, 5.529], [2.625, 3.107, 10.196], [2.732, 6.909, 7.226], [0.653, 9.585, 11.786], [0.962, 0.732, 5.345], [2.033, 7.832, 11.253], [3.774, 0.839, 10.972], [1.88, 8.77, 12.578], [9.45, 2.54, 5.593], [2.49, 1.681, 7.082], [5.843, 3.281, 14.595], [7.912, 9.303, 5.87], [5.999, 7.702, 10.669], [6.535, 9.015, 9.854], [9.066, 6.73, 6.584], [7.475, 7.062, 13.185], [4.341, 6.862, 6.88], [4.889, 5.607, 5.975], [3.982, 0.569, 12.572], [9.337, 5.275, 5.902], [9.724, 3.748, 9.137], [6.398, 7.813, 12.236], [0.046, 7.358, 6.914], [2.43, 5.819, 9.723], [9.214, 4.844, 10.19], [7.828, 9.237, 7.504], [10.153, 9.483, 20.913], [8.674, 3.506, 14.091], [4.42, 2.526, 18.726], [0.766, 0.733, 20.634], [7.484, 7.733, 22.004], [6.333, 2.483, 22.444], [4.894, 2.481, 20.924], [3.525, 9.475, 22.386], [10.125, 9.561, 18.749], [1.081, 5.984, 22.45], [5.508, 0.592, 13.066], [6.334, 5.986, 22.444], [4.703, 0.913, 16.636], [9.817, 2.386, 18.872], [7.485, 4.234, 22.01], [3.524, 5.978, 22.398], [2.432, 6.321, 17.808], [0.766, 4.232, 20.637], [10.15, 2.484, 20.916], [0.832, 9.969, 17.066], [3.488, 0.732, 20.439], [6.013, 4.231, 20.628], [3.525, 2.474, 22.402], [9.906, 6.059, 18.754], [10.152, 5.984, 20.912], [1.638, 3.98, 17.642], [1.081, 2.481, 22.453], [9.657, 4.129, 16.837], [4.447, 4.129, 16.682], [10.654, 5.826, 15.098], [1.372, 7.796, 13.745], [5.283, 5.776, 15.763], [10.127, 7.838, 14.958], [7.005, 4.538, 16.723], [3.605, 0.622, 18.274], [6.015, 7.73, 20.618], [4.896, 5.979, 20.923], [3.491, 7.719, 20.438], [8.772, 2.487, 22.382], [9.001, 7.887, 18.174], [10.771, 7.894, 16.966], [4.745, 5.942, 18.835], [2.233, 7.729, 22.023], [2.232, 4.228, 22.029], [8.741, 4.233, 20.425], [4.798, 9.495, 18.815], [8.459, 4.95, 15.475], [8.741, 0.737, 20.424], [7.482, 0.734, 22.007], [8.598, 6.94, 16.38], [5.841, 2.585, 16.609], [8.772, 9.484, 22.374], [3.438, 4.396, 18.355], [10.704, 9.72, 15.117], [8.543, 0.794, 18.35], [3.489, 4.221, 20.445], [1.082, 9.481, 22.451], [4.898, 9.48, 20.916], [0.609, 2.01, 12.754], [2.234, 0.729, 22.025], [8.649, 0.873, 13.128], [0.769, 7.734, 20.629], [0.612, 5.646, 17.178], [6.333, 9.483, 22.437], [8.773, 5.987, 22.376], [5.087, 7.569, 16.638], [8.743, 7.731, 20.422], [7.211, 2.231, 18.084], [7.71, 9.42, 17.832], [6.011, 0.733, 20.622], [7.009, 1.825, 13.73], [3.84, 7.735, 18.223], [4.233, 3.978, 13.09], [6.068, 9.633, 16.303], [1.878, 3.894, 13.842], [7.121, 1.152, 15.532], [9.791, 0.97, 14.791], [1.743, 1.082, 17.88], [10.028, 0.765, 11.812], [3.212, 1.722, 13.457], [0.479, 2.484, 17.196], [10.399, 3.874, 13.173], [1.087, 1.828, 15.28], [2.688, 9.26, 17.433], [8.502, 8.113, 13.842], [2.007, 5.844, 13.688], [8.456, 3.847, 18.447], [3.786, 5.814, 14.67]]}, "run_times": ["melt and quench of 2 cells with the learned potential PET-MAD, 64 runs (160 atoms): 2,763 to 6,867 s each on 4 vCPUs (AMD EPYC).", "r²SCAN relaxation, 128 runs (160 atoms): 96 to 1,149 s each on 16 vCPUs (AMD EPYC, Intel Xeon).", "HSE06 single point, 4 runs (160 atoms): 396 to 776 s each on 16 vCPUs (AMD EPYC, Intel Xeon)."]}